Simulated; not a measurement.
{"formula": "NiOF3", "space_group": "P-1", "property": "band gap", "method": {"name": "HSE06, without phonons or spin–orbit coupling", "program": "dft", "known_error": "In our tests on 44 magnetic insulators of 3d metals, HSE06 missed the measured gap, mostly an edge of absorption, by 0.7 eV on average, and was usually too wide."}, "notes": ["Whether the gap is direct is judged in the zone of the magnetic cell, which is twice as large as the crystal's primitive cell and folds its bands.", "The remaining notes are on the crystal's structure and ground state.", "r²SCAN+U+rVV10 can choose the wrong magnetic order, or give one to a crystal that really has none.", "With a U, an order of the d orbitals can distort a crystal far more than it really does."], "caution": "The crystal's structure or ground state is in some doubt; see the notes after the results.", "structure": {"cell": {"a": 5.865, "b": 6.042, "c": 6.874, "alpha": 89.02, "beta": 78.12, "gamma": 80.23}, "sites": [["Ni", "2i", 0.0829, 0.1134, 0.1602], ["Ni", "2i", 0.0983, 0.606, 0.1662], ["O", "2i", 0.4292, 0.7828, 0.5442], ["O", "2i", 0.4506, 0.2914, 0.6023], ["F", "2i", 0.0256, 0.1111, 0.6799], ["F", "2i", 0.0377, 0.6232, 0.669], ["F", "2i", 0.183, 0.3333, 0.9746], ["F", "2i", 0.1836, 0.8456, 0.9508], ["F", "2i", 0.3503, 0.0627, 0.2356], ["F", "2i", 0.3924, 0.5459, 0.2442]], "relaxed_in": "r²SCAN+U+rVV10 (U = 2.4 eV on Ni)", "starting_structure": "a calculated one from the Alexandria database"}, "values": {"band_gap_eV": 2.3, "gap_type": "indirect", "least_direct_gap_eV": 2.33, "sizes_of_the_largest_moments_within_atomic_spheres_μB": {"Ni": 1.68, "O": 0.42, "F": 0.22}}, "ground_state": {"method": "r²SCAN+U+rVV10", "program": "dft", "energy_above_hull_meV_per_atom": 76, "band_gap_eV": 1.13, "magnetic_order": "antiferromagnetic"}, "notes_on_the_results": {"notes": ["The remaining notes are on the crystal's structure and ground state.", "The crystal's relaxation began in space group C2/m with 10 atoms in the primitive cell, and didn't keep that symmetry.", "Against the structure on which the magnetic orders were first compared, the lowest one's relaxation strains the crystal by up to 5.0% and shifts atoms by up to 0.28 Å."]}, "run_times": {"this_property": ["HSE06 single point with band energies (40 atoms, 18 k-points, bands at 8 k-points, spin-polarised): 1.7 min on 32 vCPUs (Intel Xeon)."]}}